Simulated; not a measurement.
{"formula": "C14H4N4O2S2", "space_group": "P2_1/c", "property": "spin–orbit splittings at the band edges", "method": {"name": "r²SCAN with spin–orbit coupling", "program": "dft", "known_error": "In our tests on 11 semiconductors with no atom heavier than tellurium, r²SCAN's split-off energies were typically 5% under the measured ones (in Carrier and Wei, arXiv:cond-mat/0403409), while its gaps are usually too narrow, and its spin splittings have had only one test against measurement (Sakano et al., arXiv:1205.3005)."}, "notes": ["The bands, and so the gap, were made self-consistent with spin–orbit coupling, with no atom moved.", "The crystal has an inversion, which with time reversal keeps every level twofold, so no band's spins are split.", "Coordinates of k are in the reciprocal axes of the conventional cell."], "caution": "The crystal's structure or ground state is in some doubt; see the notes after the results.", "values": {"r²SCAN_gap_without_the_coupling_eV": 1.56, "r²SCAN_gap_with_the_coupling_eV": 1.56, "valence_top_at": "Γ", "conduction_bottom_at": "zone-boundary point k = (0, 0.5, 0)", "valence_spin_splitting_meV": 0, "valence_spin_splitting_coefficient_α_eV_Å": 0, "conduction_spin_splitting_meV": 0, "conduction_spin_splitting_coefficient_α_eV_Å": 0}, "structure": {"cell": {"a": 3.691, "b": 9.544, "c": 16.48, "beta": 100.08}, "sites": [["C", "4e", 0.0429, 0.1377, 0.4652], ["C", "4e", 0.0769, 0.229, 0.9286], ["C", "4e", 0.102, 0.7039, 0.6552], ["C", "4e", 0.1601, 0.5361, 0.0837], ["C", "4e", 0.2119, 0.107, 0.5511], ["C", "4e", 0.3073, 0.6906, 0.2022], ["C", "4e", 0.3307, 0.5627, 0.166], ["H", "4e", 0.4406, 0.7122, 0.2651], ["H", "4e", 0.4878, 0.0209, 0.6998], ["O", "4e", 0.393, 0.1942, 0.5952], ["N", "4e", 0.0494, 0.5729, 0.681], ["N", "4e", 0.263, 0.1164, 0.9628], ["S", "4e", 0.2027, 0.5066, 0.3946]], "relaxed_in": "r²SCAN+rVV10", "starting_structure": "a measured one from the Crystallography Open Database"}, "ground_state": {"method": "r²SCAN+rVV10", "program": "dft", "energy_above_hull_meV_per_atom": 292, "magnetic_order": "none"}, "notes_on_the_results": {"notes": ["Without the coupling, neither edge is a threefold level that lies clear of the other bands, so no split-off energy is given.", "The remaining notes are on the crystal's structure and ground state.", "In our tests on crystals of molecules, so narrow a gap in r²SCAN+rVV10 was typically 25 to 40% narrower than HSE06's, which may itself be too narrow."]}, "run_times": {"this_property": ["r²SCAN single point, 2 runs (52 atoms): 9 s (20 k-points) and 19 s (72 k-points) on 16 vCPUs (Intel Xeon).", "r²SCAN single point with band energies, 3 runs (52 atoms, 20 k-points): from 6 s (bands at 9 k-points) to 17 s (bands at 21 k-points) on 16 vCPUs (AMD EPYC), summing to 38 s.", "r²SCAN+SOC single point with band energies (52 atoms, 20 k-points, with a search for the band edges over many further k-points): 13 s on 16 vCPUs (AMD EPYC).", "Together these used 21 vCPU-minutes."]}}